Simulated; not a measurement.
{"formula": "K2CdNp3O12", "space_group": "C2/m", "property": "refractive index and optical absorption", "method": {"name": "r²SCAN by independent particles, moved to HSE06's gap, without excitons, local fields, phonons or spin–orbit coupling", "program": "dft", "known_error": "We have no test on magnets, and in our tests on 54 other crystals with direct gaps over 1.2 eV, it missed the refractive index measured below the gap by 3% on average."}, "notes": ["Spin–orbit coupling, which is left out, splits a partly filled f shell, and may change the gap and this spectrum markedly.", "The onsets share the error of HSE06's gap. We have no test on such magnets, and in our tests on four magnetic dioxides of actinides HSE06 missed the measured gap by 0.3 eV on average.", "The remaining notes are on the crystal's structure and ground state.", "A partly filled 5f shell has several states in r²SCAN, and a calculation can end in one that is up to 0.1 eV per atom above the lowest, with another gap and another ranking of the magnetic orders. An order of the 5f electrons can distort a crystal far more here than it really does: in our tests it strained a cubic one by 3.5%.", "The ground state's moments on neptunium are the spins alone, without the orbital moments that spin–orbit coupling brings. The real moments on neptunium, and their order, may be quite different, or they may vanish.", "r²SCAN puts the filled 5f levels of neptunium too high and the empty ones too low, so the real gap may be much wider than r²SCAN's, as it was by 1.5 to 2 eV in our tests of three dioxides.", "The ground state's band edges weren't searched for again with spin–orbit coupling, so its gap with that may be too wide. The ground state's two gaps alone don't show whether spin–orbit coupling has inverted the bands.", "With spin–orbit coupling a gap in r²SCAN is usually too narrow, unless the bands are inverted, so it needn't be nearer the real one than the gap without.", "r²SCAN can choose the wrong magnetic order, or give one to a crystal that really has none."], "caution": "Some of these results are doubtful; see the notes after them.", "values": {"refractive_index_at_long_wavelengths": 1.95, "electronic_permittivity": 3.79, "refractive_index_at_589_nm": 2.02, "refractive_index_at_589_nm_by_polarisation": {"at 11° from a": 1.96, "along b": 2.04, "at 43° from c": 2.05}, "birefringence_at_long_wavelengths": 0.056, "birefringence_at_589_nm": 0.089, "abbe_number": 18, "onset_of_direct_absorption_at_1_per_μm_eV": 2.91, "onset_above_band_gap_eV": 0.0, "onset_of_direct_absorption_at_10_per_μm_eV": 4.24, "direct_absorption_at_589_nm_per_μm": 0, "efficiency_of_an_ideal_solar_cell_0.5_μm_thick_by_direct_absorption_percent": 1.3}, "structure": {"cell": {"a": 13.118, "b": 7.98, "c": 7.558, "beta": 121.93}, "sites": [["K", "4i", 0.3209, 0, 0.4703], ["Cd", "2a", 0, 0, 0], ["Np", "2c", 0, 0, 0.5], ["Np", "4e", 0.25, 0.25, 0], ["O", "4i", 0.0741, 0, 0.345], ["O", "4i", 0.3097, 0, 0.0695], ["O", "8j", 0.1215, 0.1966, 0.6948], ["O", "8j", 0.1439, 0.1984, 0.086]], "relaxed_in": "r²SCAN", "starting_structure": "a calculated one from the Alexandria database"}, "ground_state": {"method": "r²SCAN", "program": "dft", "energy_above_hull_meV_per_atom": 86, "magnetic_order": "antiferromagnetic", "kind_of_order_is_decided_in_this_method": false}, "notes_on_the_results": {"notes": ["Every transition is moved up by 2.24 eV, which makes the least direct gap 2.91 eV, as in HSE06. That is also its band gap.", "The transition across r²SCAN's least direct gap is forbidden or nearly so: its Kane energy 2|p|²/m is under 0.01 eV. No transition at that point up to 3.0 eV higher has a mean Kane energy of 1 eV.", "Some polarisation reaches 1 per μm at 2.91 eV, but from 3.00 to 3.77 eV none does, and only at 4.36 eV do they all. The first polarisation lies at 53° from c and the last at 16° from a, 85° apart. In between, the strongest absorption falls back to 0.00 per μm, at 3.11 eV.", "Up to 10 eV, the mean ε₂, smoothed by 0.1 eV, has peaks of 4.0 at 4.7 eV, 3.3 at 5.4 eV, 3.5 at 7.5 eV and 3.5 at 9.2 eV.", "Sunlight (AM1.5G) offers 2.4 mA/cm² above the band gap of 2.91 eV, of which a film 500 nm thick on a mirror, with no reflection at its front, absorbs 0.5. With only the radiative loss of a perfect absorber with that gap, a film's efficiency would be 1.3%. That is as uncertain as the absorption near the edge.", "The shift exceeds the gap that it corrects, so the strength of the absorption near the edge is uncertain. Where that absorption is strong, the index is uncertain too, even at long wavelengths. In a magnet one shift for all transitions is crude, and those within an ion's own shell, which colour many such crystals, are missing. With Np, spin–orbit coupling could lower the edge by anything from almost nothing to about 1.2 eV, and no value from this spectrum is corrected for that. If p, d or f levels of Np form a band edge, spin–orbit coupling mixes them, which can brighten a weak or forbidden transition, though not one that parity forbids, and can shrink the spread between polarisations. r²SCAN misplaces the f levels of Np, so the transitions from or to them are unreliable.", "A weaker band lies below the main absorption, and the onset at 1 per μm may be either's.", "The remaining notes are on the crystal's structure and ground state.", "The crystal's relaxation began in space group R-3m with 18 atoms in the primitive cell, and didn't keep that symmetry.", "The magnetic order is undecided, since a last start reached a state below the one that is given, and no other orders were tried there.", "Relaxed from the opposed order's symmetrised structure and larger moments, the crystal reaches a state with parallel spins that lies 0.2 meV per magnetic atom below the state that is given, with a gap of about 0.7 eV. So it would distort, and the values are the undistorted crystal's."]}, "run_times": {"this_property": ["HSE06 single point with band energies, 2 runs (36 atoms, 12 k-points, bands at 7 k-points, spin-polarised): 6.9 to 17 min each on 32 vCPUs.", "PBEsol+U single point, 2 runs (36 atoms, 4 k-points, spin-polarised): 59 to 90 s each on 4 vCPUs (Intel Xeon).", "PBEsol+U search for the lowest filling of the orbitals (36 atoms, 4 k-points, spin-polarised, light settings): 6.0 min on 4 vCPUs (Intel Xeon).", "r²SCAN single point with independent-particle optics, 2 runs (36 atoms, 60 k-points, spin-polarised): 4.9 min (1 k-point for the optics, 121 empty bands) and 59 min (203 empty bands, k·p interpolation between the k-points) on 16 vCPUs.", "Together these used 30 vCPU-hours."]}}